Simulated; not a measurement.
{"formula": "Mg3Pt12Si", "space_group": "P4/mmm", "property": "electric field gradients and quadrupole couplings", "method": {"name": "r²SCAN", "program": "dft", "known_error": "These runs use's own PAW data, which differ from the ground state's."}, "notes": ["The gradients are for atoms at rest. Vzz is the tensor's principal value of largest size. A coupling is the size of eQVzz/h, for the isotope's tabulated quadrupole moment Q (Stone, IAEA, INDC(NDS)-0833, 2021). A site's number counts its element's sites in the structure's order.", "Spin–orbit coupling is left out, which can move the gradients at and beside Pt. In our tests it moved some heavy elements' by next to nothing, and Bi's in Bi₂Se₃ by over half."], "caution": "Some of these results are doubtful; see the notes after them.", "values": {"sites": {"Mg1": {"Vzz_1e21_V_per_m2": 0.05, "asymmetry": 0.0, "isotope": "25Mg", "quadrupole_coupling_size_MHz": 0.263, "highest_NQR_line_MHz": 0.079}, "Mg2": {"Vzz_1e21_V_per_m2": 0.13, "asymmetry": 0.0, "isotope": "25Mg", "quadrupole_coupling_size_MHz": 0.606, "highest_NQR_line_MHz": 0.182}, "Pt1": {"Vzz_1e21_V_per_m2": -6.5, "asymmetry": 0.0, "Vzz_axis": "along c"}, "Pt2": {"Vzz_1e21_V_per_m2": -16.7, "asymmetry": 0.0, "Vzz_axis": "along c"}, "Pt3": {"Vzz_1e21_V_per_m2": -7.55, "asymmetry": 0.0, "Vzz_axis": "along c"}, "Pt4": {"Vzz_1e21_V_per_m2": -6.69, "asymmetry": 0.29, "Vzz_axis": "at right angles to c"}, "Pt5": {"Vzz_1e21_V_per_m2": -11.9, "asymmetry": 0.03, "Vzz_axis": "at right angles to c"}, "Si": {"Vzz_1e21_V_per_m2": -0.27, "asymmetry": 0.0}}}, "structure": {"cell": {"a": 3.916, "c": 15.642}, "sites": [["Mg", "1a", 0, 0, 0], ["Mg", "2g", 0, 0, 0.2508], ["Pt", "1c", 0.5, 0.5, 0], ["Pt", "1d", 0.5, 0.5, 0.5], ["Pt", "2h", 0.5, 0.5, 0.2526], ["Pt", "4i", 0, 0.5, 0.1257], ["Pt", "4i", 0, 0.5, 0.3794], ["Si", "1b", 0, 0, 0.5]], "relaxed_in": "r²SCAN", "starting_structure": "a calculated one from the Alexandria database"}, "ground_state": {"method": "r²SCAN", "program": "dft", "energy_above_hull_meV_per_atom": 67, "magnetic_order": "none"}, "notes_on_the_results": {"notes": ["By Löwdin's projections in the DFT code, Pt2's d orbitals hold 8.97 electrons, and dxy + dx²−y² − (dxz + dyz)/2 − dz² is +0.02, with z along the axis of Vzz; Pt3's d orbitals hold 9.10 electrons, and dxy + dx²−y² − (dxz + dyz)/2 − dz² is +0.15, with z along the axis of Vzz; Pt5's d orbitals hold 9.02 electrons, and dxy + dx²−y² − (dxz + dyz)/2 − dz² is +0.08, with z along the axis of Vzz. These counts move charge from anions to cations, so they compare only between sites with like neighbours, and to about 0.03 electron. A positive imbalance makes Vzz more positive, but uneven p orbitals, which aren't counted, often outweigh it.", "The gradient at Pt1, Pt2, Pt3, Pt4 and Pt5 is what is left of large parts that cancel.", "At Mg1, Mg2 and Si, a coarser mesh of k-points may change the gradient by up to a quarter, or by 0.04 × 10²¹ V/m² where it is small.", "We haven't compared a gradient at Pt1, Pt2, Pt3, Pt4 and Pt5 with measurement, so the known error doesn't cover it."]}, "run_times": {"this_property": ["r²SCAN single point with electric field gradients (16 atoms, 768 k-points): 63 s on 4 vCPUs (Intel Xeon).", "r²SCAN single point with electric field gradients on a coarser k-mesh as a check (16 atoms, 392 k-points): 76 s on 4 vCPUs (Intel Xeon).", "r²SCAN single point (16 atoms, 864 k-points): 27 s on 16 vCPUs (Intel Xeon).", "Together these used 16 vCPU-minutes."]}}